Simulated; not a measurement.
{"material": "A free film of antipolar orthorhombic (Pbca) HfO2 with (001) faces, 6 layers of cations thick, at its crystal's own lattice, bare, doped with 1 × (1 Al for Hf and 1 interstitial H) in the cell", "series": ["A free film of HfO2, 6 layers of cations thick, with 4 in each, at its crystal's own lattice, doped with 1 × (1 Al for Hf and 1 interstitial H) in the cell. What changes is the phase and its face.", "A free film of antipolar orthorhombic (Pbca) HfO2 with (001) faces, 6 layers of cations thick, at its crystal's own lattice, bare, doped with 1 × (a dopant's neutral group) in the cell. What changes is the dopant.", "A free film of a compound in the phase antipolar orthorhombic (Pbca) with (001) faces, 6 layers of cations thick, at its crystal's own lattice, bare, doped with 1 × (1 Al for the host's cation and 1 interstitial H) in the cell. What changes is the compound."], "method": "Plane-wave PAW DFT in VASP 6.6.1, with static nuclei and a 600 eV cutoff, on a neutral periodic film of Hf23AlO48H with 14 Å of vacuum and a dipole correction. It was cut from the crystal's r²SCAN+rVV10 structure (indexed on a cell of 9.976, 5.215 and 5.042 Å at 90.0°, 90.0° and 90.0°), with a face of 5.215 × 9.976 Å at 90.0°. Energies are on a 2×1 k-mesh that is shifted off Γ. Levels are on a 2×2 one with Γ, which can miss a band's edge, and so are HSE06's energies, as differences from r²SCAN+rVV10's. One-shot HSE06 is HSE06's energy and levels on r²SCAN+rVV10's orbitals, without self-consistency. There is no vibrational energy, substrate or electrode. The cell has 24 cation sites, 4 in each layer, so the dopants aren't dilute. At each depth the learned potential PET-MAD, with an electrostatic term of ours, searched their sites and surroundings, from the undoped film's r²SCAN+rVV10 structure. Both faces are grooved, as each outer plane has only half of its cations, in ridges. The layers here are equal groups of cations in order of height, so the top one is the ridge and half of the plane under it, and the second has the rest of that plane and half of the next. The middle has that one's other half, so a dopant there can lie as near a face as one in the second layer. Depths count from halfway up the ridge. The dopants stay in the named layers of cations, or for an anion beside them, and anything that only balances their charge may lie about a layer further. The middle is only 2 layers under a face's, so it isn't the bulk. It is both central layers, which dopants may share, so the sign of the vacuum's step there can depend on which the search took. r²SCAN+rVV10 relaxed the lowest few, with every atom free and steps from PET-MAD, and the other functionals' values are single points on the lowest that keeps the phase, or failing that the lowest. For the solution energy the undoped film takes up 1 cation of corundum and 0.5 H2O and gives off 1 cation of monoclinic HfO2, with molecules as free ones at 0 K. By our own mark, a doped film keeps its phase if the bonds of the half of its cations that lie furthest from the dopants are, as vectors, within 0.16 Å of the undoped film's on average.", "known_errors": ["r²SCAN+rVV10's segregation energies, against 4 estimated from annealed surfaces (Y in ZrO2 and Al2O3, Ca in MgO and Mg in Al2O3): 143% off on average (our mark is 50%), and 3 are too large in size; 4 of 4 have the right sign. This missed our marks. Their trends across dopants, and the solution energies, are unchecked.", "The crystals' ionisation energies in HSE06, one-shot or self-consistent, against 9 from photoemission on oxides and GaN: 7% off on average (our mark is 10%), and 3 are too large in size; the changes between them are 71% off (mark 50%), and 24 of 27 go the right way. This missed our marks.", "A search with twice the effort, from another seed, found a lower form, by over 0.05 eV a cell, in 3 of 35 of the dopants' depths that keep their phase. The largest gain was 1.05 eV a cell, or 70% of their mean solution energy.", "In PBEsol, Quantum ESPRESSO's energies for each area differ from VASP's by 1.1% on average, in 82 of our bare films.", "On average over the 348 of our bare HfO2 films that had both, one-shot HSE06 differs from self-consistent HSE06 by 0.3% in the energy for each area, +0.05 eV (+0.6%) in the ionisation energy and +0.13 eV (+2.5%) in the gap.", "Another code, our DFT code, with its own PAW files, puts the polar, antipolar and tetragonal crystals' r²SCAN+rVV10 energies over the monoclinic's within 2.1 meV per cation of VASP's, and within 3.5%.", "A dopant's own empty level may be further off. One-shot gaps are wider than self-consistent ones by 10% in TiO2, 32% in CeO2, and within 5% of them in our other compounds that had both.", "A doped film often has several nearly tied forms, and which is lowest can change the vacuum's step by 1 eV, or as much as its whole size."], "doubts": ["Some of these results are doubtful; see the notes after them."], "thickness_at_the_crystal's_density_nm": 1.51, "segregation_energy_eV_per_Al": {"about": "The film's energy with the dopants there, over that with them in its middle.", "in the top layer": {"r²SCAN+rVV10": -2.208, "r²SCAN": -2.132, "PBEsol": -1.927, "LDA": -2.048, "one-shot HSE06": -2.084, "methods_agree_on_the_sign": "yes"}, "in the second layer": {"r²SCAN+rVV10": -1.788, "r²SCAN": -1.74, "PBEsol": -1.587, "LDA": -1.699, "one-shot HSE06": -1.765, "methods_agree_on_the_sign": "yes"}}, "about_the_edges": "Against the vacuum beside each face. The film's own edges are its last filled and first empty levels, wherever in the film they lie.", "the_undoped_film's_own_edges_eV": {"r²SCAN+rVV10": {"top": {"ionisation_energy": 7.08, "electron_affinity": 3.06}, "bottom": {"ionisation_energy": 7.08, "electron_affinity": 3.06}, "gap": 4.03}, "one-shot HSE06": {"top": {"ionisation_energy": 7.84, "electron_affinity": 2.62}, "bottom": {"ionisation_energy": 7.84, "electron_affinity": 2.62}, "gap": 5.22}}, "about_the_sites": "Coordinations are Hoppe's effective ones, with their weighted bond lengths, and charges are Bader's.", "with_the_dopants": {"in the top layer": {"search": "PET-MAD relaxed 573 starts, of which 0 left the phase, and r²SCAN+rVV10 relaxed 3. Of PET-MAD's starts, 1 came from the forms that like dopants or hosts take. The others ended +0.09 and +0.21 eV from this one.", "r²SCAN+rVV10_change_in_the_bonds_far_from_them_A": 0.01, "that_change_in_each_layer_from_the_top_A": [0.21, 0.11, 0.04, 0.02, 0.01, 0.0], "solution_energy_eV_per_Al": {"r²SCAN+rVV10": -1.17, "r²SCAN": -1.06, "PBEsol": -0.947, "LDA": -1.142, "one-shot HSE06": -0.923, "methods_agree_on_the_sign": "yes"}, "change_from_the_undoped_film_in_the_top's_vacuum_over_the_bottom's_eV": {"r²SCAN+rVV10": -0.99, "r²SCAN": -0.99, "PBEsol": -0.93, "LDA": -0.94}, "the_film's_own_edges_eV": {"r²SCAN+rVV10": {"top": {"ionisation_energy": 6.1, "electron_affinity": 2.36}, "bottom": {"ionisation_energy": 7.09, "electron_affinity": 3.35}, "gap": 3.73}, "one-shot HSE06": {"top": {"ionisation_energy": 6.85, "electron_affinity": 1.91}, "bottom": {"ionisation_energy": 7.84, "electron_affinity": 2.9}, "gap": 4.94}}, "r²SCAN+rVV10_sites": [{"what": "Al", "depth_under_the_top_layer_A": -0.98, "coordination": 4.9, "bond_A": 1.861, "bader_charge_e": 2.5}, {"what": "H", "depth_under_the_top_layer_A": -2.48, "distances_to_those_before_A": [2.54]}]}, "in the second layer": {"search": "PET-MAD relaxed 698 starts, of which 0 left the phase, and r²SCAN+rVV10 relaxed 5. Of PET-MAD's starts, 4 came from the forms that like dopants or hosts take. The others ended +0.01, +0.05, +0.11 and +0.11 eV from this one.", "r²SCAN+rVV10_change_in_the_bonds_far_from_them_A": 0.01, "that_change_in_each_layer_from_the_top_A": [0.52, 0.33, 0.07, 0.03, 0.01, 0.01], "solution_energy_eV_per_Al": {"r²SCAN+rVV10": -0.75, "r²SCAN": -0.669, "PBEsol": -0.606, "LDA": -0.793, "one-shot HSE06": -0.604, "methods_agree_on_the_sign": "yes"}, "change_from_the_undoped_film_in_the_top's_vacuum_over_the_bottom's_eV": {"r²SCAN+rVV10": -1.01, "r²SCAN": -1.01, "PBEsol": -0.93, "LDA": -0.92}, "the_film's_own_edges_eV": {"r²SCAN+rVV10": {"top": {"ionisation_energy": 6.07, "electron_affinity": 2.03}, "bottom": {"ionisation_energy": 7.09, "electron_affinity": 3.05}, "gap": 4.04}, "one-shot HSE06": {"top": {"ionisation_energy": 6.82, "electron_affinity": 1.59}, "bottom": {"ionisation_energy": 7.84, "electron_affinity": 2.61}, "gap": 5.23}}, "r²SCAN+rVV10_sites": [{"what": "Al", "depth_under_the_top_layer_A": 1.45, "coordination": 5.8, "bond_A": 1.896, "bader_charge_e": 2.52}, {"what": "H", "depth_under_the_top_layer_A": -0.61, "distances_to_those_before_A": [2.52]}]}, "in the middle": {"search": "PET-MAD relaxed 576 starts, of which 15 left the phase, and r²SCAN+rVV10 relaxed 3. Of PET-MAD's starts, 4 came from the forms that like dopants or hosts take. The others ended +0.02 and +0.02 eV from this one.", "r²SCAN+rVV10_change_in_the_bonds_far_from_them_A": 0.03, "that_change_in_each_layer_from_the_top_A": [0.01, 0.01, 0.04, 0.16, 0.15, 0.22], "solution_energy_eV_per_Al": {"r²SCAN+rVV10": 1.038, "r²SCAN": 1.072, "PBEsol": 0.981, "LDA": 0.906, "one-shot HSE06": 1.161, "methods_agree_on_the_sign": "yes"}, "change_from_the_undoped_film_in_the_top's_vacuum_over_the_bottom's_eV": {"r²SCAN+rVV10": 0.88, "r²SCAN": 0.88, "PBEsol": 0.81, "LDA": 0.8}, "the_film's_own_edges_eV": {"r²SCAN+rVV10": {"top": {"ionisation_energy": 7.09, "electron_affinity": 3.09}, "bottom": {"ionisation_energy": 6.21, "electron_affinity": 2.21}, "gap": 3.99}, "one-shot HSE06": {"top": {"ionisation_energy": 7.84, "electron_affinity": 2.65}, "bottom": {"ionisation_energy": 6.96, "electron_affinity": 1.77}, "gap": 5.19}}, "r²SCAN+rVV10_sites": [{"what": "Al", "depth_under_the_top_layer_A": 8.2, "coordination": 5.1, "bond_A": 1.915, "bader_charge_e": 2.52}, {"what": "H", "depth_under_the_top_layer_A": 9.58, "distances_to_those_before_A": [2.15]}]}}, "r²SCAN+rVV10_structure_with_the_dopants_in_the_top_layer": {"cell_A": [[5.215, 0.0, 0.0], [0.0, 9.976, 0.0], [0.0, 0.0, 30.6]], "fractional_positions": {"H": "0.4111 0.6342 0.7716", "O": "0.2906 0.6970 0.7595; 0.8111 0.7678 0.7449; 0.2390 0.0005 0.7023; 0.7179 0.0175 0.7016; 0.2232 0.4953 0.7000; 0.7583 0.5345 0.6995; 0.1812 0.7414 0.6801; 0.6424 0.7879 0.6646; 0.6260 0.2989 0.6437; 0.1274 0.2151 0.6421; 0.2728 0.9809 0.6185; 0.7495 0.0317 0.6176; 0.2471 0.4774 0.6161; 0.7739 0.5260 0.6159; 0.3914 0.7034 0.5928; 0.9029 0.8002 0.5924; 0.3886 0.2098 0.5579; 0.8875 0.2927 0.5575; 0.2518 0.9774 0.5362; 0.7736 0.0253 0.5354; 0.7506 0.5230 0.5346; 0.2753 0.4765 0.5342; 0.6338 0.7924 0.5132; 0.1332 0.7079 0.5111; 0.1369 0.2091 0.4752; 0.6362 0.2905 0.4749; 0.2748 0.9762 0.4537; 0.7741 0.5236 0.4529; 0.7516 0.0235 0.4528; 0.2508 0.4769 0.4521; 0.8870 0.7919 0.4308; 0.3884 0.7086 0.4301; 0.8917 0.2947 0.3924; 0.3912 0.2051 0.3922; 0.2462 0.9745 0.3717; 0.7466 0.5257 0.3714; 0.7733 0.0235 0.3705; 0.2735 0.4770 0.3701; 0.6216 0.7923 0.3466; 0.1213 0.7083 0.3465; 0.7006 0.2558 0.3088; 0.2009 0.2448 0.3087; 0.2181 0.9866 0.2889; 0.7178 0.5140 0.2886; 0.7385 0.0028 0.2859; 0.2384 0.4979 0.2856; 0.8030 0.2955 0.2284; 0.3030 0.2045 0.2284", "Al": "0.0178 0.6408 0.7226", "Hf": "0.4968 0.8492 0.7221; 0.9734 0.9110 0.6616; 0.4720 0.1149 0.6589; 0.9757 0.3987 0.6582; 0.4754 0.5995 0.6578; 0.0469 0.1175 0.5774; 0.5511 0.8804 0.5767; 0.5469 0.3857 0.5765; 0.0462 0.6235 0.5732; 0.4784 0.1131 0.4953; 0.9782 0.3866 0.4945; 0.9766 0.8875 0.4935; 0.4789 0.6152 0.4924; 0.0487 0.1217 0.4130; 0.5482 0.3785 0.4127; 0.5464 0.8844 0.4111; 0.0457 0.6169 0.4108; 0.9709 0.8909 0.3297; 0.4712 0.6098 0.3295; 0.4734 0.0900 0.3270; 0.9736 0.4107 0.3267; 0.9868 0.1528 0.2598; 0.4865 0.3474 0.2597"}}, "notes_on_the_results": {"doubts": ["With the host's own atoms put back, the film with the dopants in the second layer relaxes in PET-MAD to 1.20 eV over the undoped film, so its values probably include a lasting rearrangement of the host.", "With the dopants in the second layer, the H has ended at the top face, so the values there include its own segregation."]}, "run_times": ["a crystal's r²SCAN+rVV10 relaxation in VASP, with steps from PET-MAD, 2 runs (12 to 24 atoms): 473 to 482 s each on 16 vCPUs (AMD EPYC).", "a search of the faces with the learned potential PET-MAD, 2 runs (72 atoms): 271 to 755 s each on 16 vCPUs (AMD EPYC, Intel Xeon).", "a film's r²SCAN+rVV10 relaxation in VASP, with steps from PET-MAD, 16 runs (72 to 73 atoms): 733 to 2,425 s each on 16 vCPUs (AMD EPYC, Intel Xeon).", "a search of the dopants' sites with the learned potential PET-MAD, 12 runs (73 atoms): 185 to 425 s each on 32 vCPUs (AMD EPYC, Intel Xeon).", "a search of the dopants' sites with the learned potential PET-MAD, 5 runs (73 atoms): 28 to 73 s each on 8 vCPUs (AMD EPYC, Intel Xeon).", "a film's single points in VASP, in r²SCAN+rVV10, r²SCAN, PBEsol and the LDA, with Bader's charges by critic2, 4 runs (72 to 73 atoms): 1,532 to 1,868 s each on 16 vCPUs (AMD EPYC).", "a film's one-shot HSE06 single point in VASP, after one in r²SCAN+rVV10, 4 runs (72 to 73 atoms): 1,151 to 1,428 s each on 32 vCPUs (AMD EPYC, Intel Xeon).", "a crystal's single points in VASP, in r²SCAN+rVV10, r²SCAN, PBEsol and the LDA, with Bader's charges by critic2, 2 runs (10 to 24 atoms): 283 to 298 s each on 8 vCPUs (AMD EPYC).", "a crystal's one-shot HSE06 single point in VASP, after one in r²SCAN+rVV10 (24 atoms): 265 s on 16 vCPUs (Intel Xeon).", "a crystal's r²SCAN+rVV10 relaxation in VASP, with steps from PET-MAD (10 atoms): 385 s on 8 vCPUs (AMD EPYC).", "a crystal's one-shot HSE06 single point in VASP, after one in r²SCAN+rVV10, 2 runs (10 to 12 atoms): 135 to 153 s each on 8 vCPUs (AMD EPYC).", "a crystal's single points in VASP, in r²SCAN+rVV10, r²SCAN, PBEsol and the LDA, with Bader's charges by critic2 (12 atoms): 176 s on 16 vCPUs (AMD EPYC).", "a molecule's r²SCAN+rVV10 relaxation in VASP, and its single points in the other functionals (3 atoms): 457 s on 16 vCPUs (AMD EPYC)."]}